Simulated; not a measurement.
{"formula": "AlNbO4", "space_group": "C2/m", "property": "point defect", "of": {"defect": "F on O's site", "site": ["O", "4i", 0.3651, 0, 0.8056]}, "method": {"name": "HSE06 supercell at one k-point, with the atoms held where r²SCAN left them after a search in PBEsol, and corrected for its size", "program": "VASP 6.6.1, with our DFT code for the band gap and the permittivities, and pydefect 0.10.1 for the correction"}, "notes": ["Only the nearest neighbours are listed, so longer bonds may be left out.", "In such a compound of Nb, HSE06's gap may be too wide as well as too narrow, and the levels' depths err with it.", "The remaining notes are on the crystal's structure and ground state.", "A crystal with this formula and space group has been made, but this one began from another, predicted structure, and needn't have the same arrangement of atoms.", "In a wide-gap oxide of Ti, V, Nb, Ta, Mo or W, the gap in r²SCAN is typically 0 to 15% below the measured edge of absorption, by our tests."], "caution": "Some of these results are doubtful; see the notes after them.", "structure": {"cell": {"a": 11.828, "b": 3.769, "c": 6.611, "beta": 105.91}, "sites": [["Al", "4i", 0.0994, 0, 0.1814], ["Nb", "4i", 0.1905, 0, 0.7521], ["O", "4i", 0.0624, 0, 0.8778], ["O", "4i", 0.1291, 0, 0.4748], ["O", "4i", 0.2659, 0, 0.1721], ["O", "4i", 0.3651, 0, 0.8056]], "relaxed_in": "r²SCAN", "starting_structure": "a calculated one from the Materials Project"}, "values": {"host_band_gap_eV": 4.67, "stable_charges": [1, 0], "further_charges_may_be_stable": true, "transition_levels": [{"charges": "+1/0", "above_valence_band_eV": 3.97, "below_conduction_band_eV": 0.7}]}, "ground_state": {"method": "r²SCAN", "program": "our DFT code", "energy_above_hull_meV_per_atom": 51, "magnetic_order": "none"}, "notes_on_the_results": {"notes": ["Charges from +1 to −1 were calculated, in a supercell of 96 atoms whose images lie 10.0 Å apart. There, at one mean-value k-point, away from Γ, VASP relaxed twelve defect structures with PBEsol, and then, with r²SCAN, the best at each charge that the defect held. A relaxation stops, often at its first step in the second functional, once it is predicted to gain under 4 meV more in the first or 8 meV in the second, and that gain is counted. One that runs out of steps may have up to 50 meV left. The size correction (after Kumagai and Oba) uses a static permittivity of 8.0 to 14.4 by axis. Of three sites it is on the one that is lowest at a charge of +1, by 0.90 and 1.35 eV in PBEsol. Its other charges were started only there, and on another site its levels may differ. Of the four sites that O has, only three were calculated.", "VASP then ran HSE06 on two of the defect's structures and on the perfect cell, with the atoms held. Those are the states that were stable in r²SCAN or might become so, and the hybrid hasn't tested any other charge. The valence-band top is the perfect cell's highest level, moved by r²SCAN's step from its k-point to the true top, and the gap of 4.7 eV is HSE06's by our DFT code.", "As the Fermi level rises through the gap, the defect's charge goes from +1 to 0. (+1/0) lies 3.97 eV above the valence-band top and 0.70 eV below the conduction-band bottom. No negative state was found to be stable in the gap (but no starting structure put a second electron into the first one's distortion).", "Counting from the valence-band top, the study from r²SCAN's energies, in the same gap, has (+1/0) at 3.61 eV. That study's energy at a charge of 0 isn't plain r²SCAN's, whose self-interaction tends to spread a carrier. The trapped electron's energy is taken from its orbital, as calculated in the same structure without that carrier.", "At a charge of +1, it has 2 Al at 2.08 Å, 1 Nb at 2.20 Å and 2 O at 2.47 Å, where O had 2 Al at 1.93 Å, 1 Nb at 2.00 Å and 2 O at 2.47 Å. At a charge of 0, with one unpaired electron and 83% of the atoms' spin on one Nb, it has 2 Al at 2.09 Å, 1 Nb at 2.19 Å and 2 O at 2.52 Å, where O had 2 Al at 1.93 Å, 1 Nb at 2.00 Å and 2 O at 2.47 Å.", "With self-interaction taken out, the study in r²SCAN traps an electron 1.06 eV from the conduction-band bottom, at a charge of 0. Methods can differ by half an eV or more on such a carrier, even on one structure.", "At a charge of −1 the extra electrons spread widely from each of the search's usual starting structures that settled in PBEsol, whose conduction band lies too low. So four distorted starting structures were relaxed again at a k-point where that band lies 0.21 eV higher. None gave a settled structure with those electrons localised in the gap. A DX centre isn't ruled out.", "The remaining notes are on the crystal's structure and ground state.", "The crystal lies 51 meV per atom above another structure of this formula, one from the Materials Project in space group C2/m too but with its atoms arranged differently."], "on_the_method": {"known_error": "Twenty donors' levels were 0.13 eV from measured ones on average, but the eight deeper than 0.1 eV were 0.3 off and the worst 1.2."}}, "run_times": {"this_property": ["Our DFT code, r²SCAN single point (12 atoms, 72 k-points): 9 s on 4 vCPUs (AMD EPYC).", "Our DFT code, HSE06 single point with band energies (12 atoms, 36 k-points, bands at 4 k-points): 29 s on 16 vCPUs (AMD EPYC).", "Our DFT code, r²SCAN single point with band energies (12 atoms, 128 k-points, bands at 4 k-points): 12 s on 4 vCPUs (AMD EPYC).", "Our DFT code, r²SCAN DFPT Γ-point phonons, permittivity and Born charges with their ground state (12 atoms, 72 k-points, further k-points of its own for the field's response): 18 s on 16 vCPUs (AMD EPYC).", "pydefect, finite-size charge corrections, 15 runs: 2 to 4 s each on 4 vCPUs, summing to 38 s.", "Its runs, timed or not, include those on the perfect crystal, and the semilocal search for the defect's structures."]}}